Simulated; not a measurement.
{"formula": "CaPtGeO6", "space_group": "P-31c", "property": "refractive index and optical absorption", "method": {"name": "r²SCAN by independent particles, moved to HSE06's gap, without excitons, local fields, phonons or spin–orbit coupling", "program": "dft", "known_error": "In our test on PbTe, whose gap spin–orbit coupling nearly closes, this method falsely made it a solar cell of 28% efficiency."}, "notes": ["In a magnet one shift for all transitions is crude, and those within an ion's own shell, which colour many such crystals, are missing. If p, d or f levels of Pt form a band edge, spin–orbit coupling mixes them, which can brighten a weak or forbidden transition, though not one that parity forbids, and can shrink the spread between polarisations.", "Spin–orbit coupling, which is left out, may change the gap and this spectrum.", "The onsets share the error of HSE06's gap. In our one test on a magnet of a 4d or 5d metal HSE06's gap was about 2 eV wider than the measured one, and in 44 magnetic insulators of 3d metals it missed by 0.7 eV on average.", "Coordinates of k are in the reciprocal axes of the conventional cell.", "The remaining notes are on the crystal's structure and ground state.", "With spin–orbit coupling a gap in r²SCAN is usually too narrow, so it needn't be nearer the real one than the gap without.", "The magnetic orders were compared without spin–orbit coupling, which is strong on Pt, and can change which is lowest.", "r²SCAN can choose the wrong magnetic order, or give one to a crystal that really has none."], "caution": "Some of these results are doubtful; see the notes after them.", "values": {"refractive_index_at_long_wavelengths": 3.73, "electronic_permittivity": 13.9, "refractive_index_at_589_nm": 1.42, "refractive_index_at_589_nm_by_polarisation": {"across c": 1.63, "along c": 0.92}, "birefringence_at_long_wavelengths": 1.381, "birefringence_at_589_nm": 0.717, "abbe_number": null, "onset_of_direct_absorption_at_1_per_μm_eV": 0.77, "onset_above_band_gap_eV": 0.2, "onset_of_direct_absorption_at_10_per_μm_eV": 0.79, "direct_absorption_at_589_nm_per_μm": 13, "efficiency_of_an_ideal_solar_cell_0.5_μm_thick_by_direct_absorption_percent": 15.7}, "structure": {"cell": {"a": 5.067, "c": 10.054}, "sites": [["Ca", "2b", 0, 0, 0], ["Pt", "2c", "1/3", "2/3", 0.25], ["Ge", "2d", "2/3", "1/3", 0.25], ["O", "12i", 0.0089, 0.3682, 0.6469]], "relaxed_in": "r²SCAN", "starting_structure": "a calculated one from the Alexandria database"}, "ground_state": {"method": "r²SCAN", "program": "dft", "energy_above_hull_meV_per_atom": 99, "magnetic_order": "antiferromagnetic"}, "notes_on_the_results": {"notes": ["Spin–orbit coupling takes much of r²SCAN's gap, so this spectrum, which lacks it, may be far from the real one.", "Every transition is moved up by 0.38 eV, which makes the least direct gap 0.77 eV, as in HSE06. The band gap in HSE06 is 0.57 eV, and without phonons nothing is absorbed between the two.", "The transition across r²SCAN's least direct gap, at a point near k = (0.33, 0.33, 0.17), is weak: its Kane energy 2|p|²/m is 0.16 eV, as a mean over polarisations (0.25 across c and 0.00 along c). No transition at that point up to 3.0 eV higher has a mean Kane energy of 1 eV. But absorption is strong just above that gap, so the transition across the least direct gap doesn't describe the edge.", "Some polarisation reaches 1 per μm at 0.77 eV, and at 0.90 eV all of them do, a spread of 0.13 eV. By axis, it is first reached at 0.77 eV across c and 0.90 eV along c.", "Up to 8 eV, the mean ε₂, smoothed by 0.1 eV, has peaks of 27 at 0.9 eV, 2.1 at 4.5 eV, 5.9 at 6.1 eV and 6.5 at 6.8 eV.", "Light of 589 nm lies above the direct gap, so the index there is the real part of a complex one, which we haven't tested and which can change fast with the wavelength. The mean index rises by 0.3377 from 656 to 486 nm, for an Abbe number of 1.3, which doesn't count, since the crystal absorbs at or near those wavelengths.", "Sunlight (AM1.5G) offers 63.8 mA/cm² above the band gap of 0.57 eV, of which a film 500 nm thick on a mirror, with no reflection at its front, absorbs 56.5 by direct transitions. With only the radiative loss of a perfect absorber with that gap, a film's efficiency would be 15.7%.", "Where absorption is strong near so narrow a direct gap, a small error in that gap changes the index greatly, even at long wavelengths. So the index, the permittivity and any birefringence may be far off.", "HSE06 can hold up moments and open a false gap in a compound of a 4d or 5d metal that is really a metal, as many ruthenates and molybdates are.", "The remaining notes are on the crystal's structure and ground state.", "Without a U, the gap in r²SCAN of a compound with moments on an open d shell can be several times too narrow.", "By the formula's charges, its Pt has four 5d electrons, and in an octahedron spin–orbit coupling usually leaves such an ion with no moment (J = 0). So the real crystal may well have no moments on Pt, and no order of them. In our tests K₂OsBr₆ and Ba₂YIrO₆ kept their moments even with the coupling, though both are really non-magnetic (Warzanowski et al., doi:10.1103/PhysRevB.108.125120, 2023; and Hammerath et al., arXiv:1707.06027, 2017)."]}, "run_times": {"this_property": ["HSE06 single point with band energies, 3 runs (18 atoms, 32 k-points, spin-polarised): from 72 s to 78 s (both of those: bands at 2 k-points) on 16 vCPUs (AMD EPYC), summing to 3.8 min.", "PBEsol+U single point, 4 runs (18 atoms, 12 k-points, spin-polarised): 8 to 12 s each on 4 vCPUs (AMD EPYC), summing to 41 s.", "PBEsol+U search for the lowest filling of the orbitals (18 atoms, 12 k-points, spin-polarised, light settings): 7 s on 4 vCPUs (AMD EPYC).", "r²SCAN single point with independent-particle optics (18 atoms, 256 k-points, 149 bands, k·p interpolation between the k-points, spin-polarised): 55 s on 16 vCPUs (AMD EPYC).", "r²SCAN single point with independent-particle optics (18 atoms, 256 k-points, 1 k-point for the optics, 41 empty bands, spin-polarised): 43 s on 16 vCPUs (AMD EPYC).", "Together these used 90 vCPU-minutes."]}}